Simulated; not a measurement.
{"formula": "K6SnF12", "space_group": "R-3", "property": "orbital make-up of the electronic states", "method": {"name": "r²SCAN, with Löwdin's projections of the states", "program": "our DFT code", "known_error": "In our tests on 61 crystals, our DFT code and VASP agreed within 0.05 eV on a centre and 1 point on a share nine times in ten, but another choice of orbitals often changes a share by 10 to 60% of itself, and typically moves a centre by 0.1 eV, or by 0.3 for an early metal's d and 0.7 for a metal's p."}, "notes": ["Our DFT code projects the states on free atoms' orbitals, made orthogonal by Löwdin's method, and our own script averages over energy, so counts and shares are approximate.", "A shell's centre is the mean energy of the middle 80% of its filled states, over all its element's atoms, and its marks are the means around their 10% and 90% points. Its count includes its share of the bonds, so a formally empty shell has one too.", "What a shell has below the lowest energy that is counted, as in the 2s bands of N, O and F, is left out, so its count can be short.", "Energies are from the Fermi level, and states are counted down to −12 eV, or −17 for K 3p and Sn 5s. A shell may have gaps between its marks, so its centre is a mean and needn't be a level. Weight in a distant band can pull a mark far out, and the centre too.", "Densities of states are of both spins, and are converged to about 5%, except beside narrow peaks and in dips. Those at the Fermi level are averaged over about 0.1 eV, so beside a steep edge they take in its tail.", "The empty d shell of K isn't projected on, though those of Ca, Sr and Ba are. So the other atoms' figures take in part of that weight, and can read up to about a fifth higher than they would beside one of those three.", "The rest of the states lies in shells that aren't named, such as most elements' outer s, or in no orbital, as between the atoms. Most metals' empty p shells aren't projected on, so their neighbours' counts and shares take in part of that weight.", "These states are calculated without spin–orbit coupling, which would split Sn 5p.", "The remaining notes are on the crystal's structure and ground state.", "r²SCAN can give a metal moments that are too large, or that the real one lacks, and can choose the wrong order."], "caution": "The crystal's structure or ground state is in some doubt; see the notes after the results.", "structure": {"cell": {"a": 11.016, "c": 10.381}, "sites": [["K", "18f", 0.0722, 0.2634, 0.6505], ["Sn", "3a", 0, 0, 0], ["F", "18f", 0.0459, 0.1674, 0.8948], ["F", "18f", 0.0708, 0.2521, 0.3961]], "relaxed_in": "r²SCAN", "starting_structure": "a calculated one from the Alexandria database"}, "values": {"filled_shells": {"K 3p": {"electrons_per_atom": 6.0, "centre_eV": -10.47, "lower_mark_eV": -10.6, "upper_mark_eV": -10.4}, "Sn 5s": {"electrons_per_atom": 0.5, "centre_eV": -6.92, "lower_mark_eV": -7.0, "upper_mark_eV": -6.9}, "Sn 5p": {"electrons_per_atom": 0.7, "centre_eV": -4.68, "lower_mark_eV": -4.7, "upper_mark_eV": -4.0}, "F 2p": {"electrons_per_atom": 5.6, "centre_eV": -2.4, "lower_mark_eV": -4.1, "upper_mark_eV": -1.4}}, "states_at_the_fermi_level_per_eV_per_atom": 0.68, "mean_states_per_eV_per_atom_in_ranges_from_the_fermi_level": {"−1.5 to 0 eV": 0.26, "−0.3 to 0 eV": 0.18, "0 to 0.3 eV": 0.35, "0 to 1.5 eV": 0.07}, "shares_at_the_fermi_level_percent": {"F 2p": 98, "the rest": 2}, "states_at_the_fermi_level_per_eV_per_atom_of_its_element": {"Sn 5s": 0.0, "Sn 5p": 0.0, "F 2p": 1.06}}, "ground_state": {"method": "r²SCAN", "program": "our DFT code", "energy_above_hull_meV_per_atom": 54, "magnetic_order": "ferromagnetic", "kind_of_order_is_decided_in_this_method": false}, "notes_on_the_results": {"notes": ["Within 1.5 eV of the Fermi level the density of states, per eV and atom and averaged over about 0.1 eV, is highest (1.77) at the lower end of that range. Within 1.5 eV of the Fermi level it is lowest (0.000) at the upper end of that range.", "The remaining notes are on the crystal's structure and ground state.", "The magnetic order is undecided, since the lowest states are too close to rank with confidence.", "The ground state's Fermi level lies less than 0.1 eV above a gap of about 1.1 eV, with 1 electron between them for every 19 atoms, and less than 0.1 eV below a gap of about 4.6 eV, with 2 holes between them for every 19 atoms. The crystal's carriers and moments are those of holes in its anions' p bands. A functional without exact exchange spreads such holes too far, and so can a hybrid on the same symmetric structure. A real crystal would probably trap them, on single anions or in bonds between two, and not be a magnetic metal."]}, "run_times": {"this_property": ["Our DFT code, r²SCAN single point with density of states (19 atoms, 5×5×5 k-mesh, 10×10×10 k-mesh for the density of states, spin-polarised): 2.0 min on 16 vCPUs (Intel Xeon)."]}}